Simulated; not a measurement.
{"formula": "VCoRuZn", "space_group": "F-43m", "property": "orbital make-up of the electronic states", "method": {"name": "r²SCAN, with Löwdin's projections of the states", "program": "our DFT code", "known_error": "In our tests on 61 crystals, our DFT code and VASP agreed within 0.05 eV on a centre and 1 point on a share nine times in ten, but another choice of orbitals often changes a share by 10 to 60% of itself, and typically moves a centre by 0.1 eV, or by 0.3 for an early metal's d and 0.7 for a metal's p."}, "notes": ["Our DFT code projects the states on free atoms' orbitals, made orthogonal by Löwdin's method, and our own script averages over energy, so counts and shares are approximate.", "A shell's centre is the mean energy of the middle 80% of its filled states, over all its element's atoms, and its marks are the means around their 10% and 90% points. Its count includes its share of the bonds, so a formally empty shell has one too.", "In our tests against measurement (in arXiv:1505.05245 and arXiv:2007.11150), r²SCAN put the d states of Zn and Cd 1.6 to 3.2 eV too high.", "Energies are from the Fermi level, and states are counted down to −12 eV, or −17 for V 3d and Zn 3d. A shell may have gaps between its marks, so its centre is a mean and needn't be a level. Weight in a distant band can pull a mark far out, and the centre too.", "Densities of states are of both spins, and are converged to about 5%, except beside narrow peaks and in dips. Those at the Fermi level are averaged over about 0.1 eV, so beside a steep edge they take in its tail.", "The rest of the states lies in shells that aren't named, such as most elements' outer s, or in no orbital, as between the atoms. Most metals' empty p shells aren't projected on, so their neighbours' counts and shares take in part of that weight.", "The remaining notes are on the crystal's structure and ground state.", "r²SCAN puts the magnetic metals Cr, Fe and Co too low in energy beside many of their compounds, so one that has been made can seem unstable, most of all where that element is among its competing phases.", "r²SCAN can give a metal moments that are too large, or that the real one lacks, and can choose the wrong order."], "structure": {"cell": {"a": 5.833}, "sites": [["V", "4a", 0, 0, 0], ["Co", "4c", 0.25, 0.25, 0.25], ["Ru", "4d", 0.75, 0.75, 0.75], ["Zn", "4b", 0.5, 0.5, 0.5]], "relaxed_in": "r²SCAN", "starting_structure": "a calculated one from the Open Quantum Materials Database"}, "values": {"filled_shells": {"V 3d": {"electrons_per_atom": 3.9, "centre_eV": -2.45, "lower_mark_eV": -4.7, "upper_mark_eV": -0.9}, "Co 3d": {"electrons_per_atom": 7.9, "centre_eV": -1.97, "lower_mark_eV": -3.6, "upper_mark_eV": -0.7}, "Ru 4d": {"electrons_per_atom": 7.6, "centre_eV": -2.77, "lower_mark_eV": -5.3, "upper_mark_eV": -1.0}, "Zn 3d": {"electrons_per_atom": 9.9, "centre_eV": -7.21, "lower_mark_eV": -7.4, "upper_mark_eV": -6.4}}, "states_at_the_fermi_level_per_eV_per_atom": 0.17, "mean_states_per_eV_per_atom_in_ranges_from_the_fermi_level": {"−1.5 to 0 eV": 0.99, "−0.3 to 0 eV": 0.18, "0 to 0.3 eV": 0.33, "0 to 1.5 eV": 0.97}, "shares_at_the_fermi_level_percent": {"Co 3d": 36, "V 3d": 30, "Ru 4d": 21, "Zn 3d": 1, "the rest": 12}, "states_at_the_fermi_level_per_eV_per_atom_of_its_element": {"V 3d": 0.2, "Co 3d": 0.24, "Ru 4d": 0.14, "Zn 3d": 0.006}}, "ground_state": {"method": "r²SCAN", "program": "our DFT code", "energy_above_hull_meV_per_atom": 38, "magnetic_order": "antiferromagnetic"}, "notes_on_the_results": {"notes": ["Within 1.5 eV of the Fermi level the density of states, per eV and atom and averaged over about 0.1 eV, is highest (1.76) at the lower end of that range. Within 1.5 eV of the Fermi level it is lowest (0.14) at −0.10 eV."]}, "run_times": {"this_property": ["Our DFT code, r²SCAN single point with density of states (8 atoms, 486 k-points, 2,816-point k-mesh for the density of states, spin-polarised): 67 s on 16 vCPUs (AMD EPYC)."]}}